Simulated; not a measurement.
{"formula": "C10H9BrO3", "space_group": "P2_1", "property": "electric field gradients and quadrupole couplings", "method": {"name": "r²SCAN+rVV10", "program": "dft", "known_error": "In our tests on 74 crystals, 83 quadrupole couplings of various elements lay typically 10% from the measured ones, and within 25% four times in five, though small ones can be far off."}, "notes": ["The gradients are for atoms at rest. Vzz is the tensor's principal value of largest size. A coupling is the size of eQVzz/h, for the isotope's tabulated quadrupole moment Q (Stone, IAEA, INDC(NDS)-0833, 2021). A site's number counts its element's sites in the structure's order.", "Our tests had no ²H. Where water or a CH₃, NH₃ or NH₄ group turns, a measured coupling is an average, and can be far smaller.", "The remaining notes are on the crystal's structure and ground state.", "In a crystal of molecules, the gap in r²SCAN+rVV10 was typically 35 to 45% narrower than by G₀W₀ in our tests."], "caution": "Some of these results are doubtful; see the notes after them.", "structure": {"cell": {"a": 6.218, "b": 5.206, "c": 14.832, "beta": 93.74}, "sites": [["C", "2a", 0.0008, 0.0128, 0.4006], ["C", "2a", 0.0097, 0.5951, 0.1003], ["C", "2a", 0.1721, 0.6419, 0.2894], ["C", "2a", 0.1755, 0.4069, 0.1405], ["C", "2a", 0.2652, 0.6967, 0.3753], ["C", "2a", 0.266, 0.4594, 0.2349], ["C", "2a", 0.309, 0.5, 0.063], ["C", "2a", 0.4497, 0.5667, 0.4085], ["C", "2a", 0.4511, 0.3326, 0.269], ["C", "2a", 0.4583, 0.885, 0.6449], ["H", "2a", 0.0338, 0.6426, 0.5448], ["H", "2a", 0.0303, 0.1228, 0.3398], ["H", "2a", 0.027, 0.739, 0.2636], ["H", "2a", 0.136, 0.3832, 0.6137], ["H", "2a", 0.1202, 0.2083, 0.1319], ["H", "2a", 0.3153, 0.7846, 0.6192], ["H", "2a", 0.3344, 0.3614, 0.0101], ["H", "2a", 0.4525, 0.61, 0.0834], ["H", "2a", 0.4798, 0.1089, 0.5244], ["O", "2a", 0.1667, 0.1681, 0.8842], ["O", "2a", 0.1297, 0.6752, 0.0326], ["O", "2a", 0.188, 0.8742, 0.4319], ["Br", "2a", 0.4121, 0.5847, 0.8019]], "relaxed_in": "r²SCAN+rVV10", "starting_structure": "a measured one from the Crystallography Open Database"}, "values": {"sites": {"C1": {"Vzz_1e21_V_per_m2": 4.49, "asymmetry": 0.11}, "C2": {"Vzz_1e21_V_per_m2": 3.46, "asymmetry": 0.98}, "C3": {"Vzz_1e21_V_per_m2": 1.75, "asymmetry": 0.22}, "C4": {"Vzz_1e21_V_per_m2": -0.88, "asymmetry": 0.61}, "C5": {"Vzz_1e21_V_per_m2": -3.52, "asymmetry": 0.14}, "C6": {"Vzz_1e21_V_per_m2": 2.04, "asymmetry": 0.51}, "C7": {"Vzz_1e21_V_per_m2": 5.04, "asymmetry": 0.39}, "C8": {"Vzz_1e21_V_per_m2": 2.23, "asymmetry": 0.15}, "C9": {"Vzz_1e21_V_per_m2": 2.94, "asymmetry": 0.97}, "C10": {"Vzz_1e21_V_per_m2": 2.71, "asymmetry": 0.2}, "H1": {"Vzz_1e21_V_per_m2": 2.71, "asymmetry": 0.11, "isotope": "2H", "quadrupole_coupling_size_MHz": 0.187, "highest_NQR_line_MHz": 0.145}, "H2": {"Vzz_1e21_V_per_m2": 2.66, "asymmetry": 0.09, "isotope": "2H", "quadrupole_coupling_size_MHz": 0.184, "highest_NQR_line_MHz": 0.142}, "H3": {"Vzz_1e21_V_per_m2": 2.84, "asymmetry": 0.11, "isotope": "2H", "quadrupole_coupling_size_MHz": 0.196, "highest_NQR_line_MHz": 0.152}, "H4": {"Vzz_1e21_V_per_m2": 2.63, "asymmetry": 0.09, "isotope": "2H", "quadrupole_coupling_size_MHz": 0.182, "highest_NQR_line_MHz": 0.141}, "H5": {"Vzz_1e21_V_per_m2": 2.7, "asymmetry": 0.02, "isotope": "2H", "quadrupole_coupling_size_MHz": 0.186, "highest_NQR_line_MHz": 0.141}, "H6": {"Vzz_1e21_V_per_m2": 2.98, "asymmetry": 0.06, "isotope": "2H", "quadrupole_coupling_size_MHz": 0.206, "highest_NQR_line_MHz": 0.158}, "H7": {"Vzz_1e21_V_per_m2": 2.72, "asymmetry": 0.04, "isotope": "2H", "quadrupole_coupling_size_MHz": 0.188, "highest_NQR_line_MHz": 0.143}, "H8": {"Vzz_1e21_V_per_m2": 2.7, "asymmetry": 0.05, "isotope": "2H", "quadrupole_coupling_size_MHz": 0.187, "highest_NQR_line_MHz": 0.142}, "H9": {"Vzz_1e21_V_per_m2": 2.85, "asymmetry": 0.06, "isotope": "2H", "quadrupole_coupling_size_MHz": 0.197, "highest_NQR_line_MHz": 0.15}, "O1": {"Vzz_1e21_V_per_m2": -13.0, "asymmetry": 0.01, "isotope": "17O", "quadrupole_coupling_size_MHz": 8.03, "highest_NQR_line_MHz": 2.41}, "O2": {"Vzz_1e21_V_per_m2": 13.0, "asymmetry": 0.59, "isotope": "17O", "quadrupole_coupling_size_MHz": 8.05, "highest_NQR_line_MHz": 2.28}, "O3": {"Vzz_1e21_V_per_m2": 17.2, "asymmetry": 0.72, "isotope": "17O", "quadrupole_coupling_size_MHz": 10.7, "highest_NQR_line_MHz": 2.96}, "Br": {"Vzz_1e21_V_per_m2": 74.6, "asymmetry": 0.05, "Vzz_axis": "towards a neighbouring C", "isotope": "79Br", "quadrupole_coupling_size_MHz": 557, "highest_NQR_line_MHz": 278}}}, "ground_state": {"method": "r²SCAN+rVV10", "program": "dft", "energy_above_hull_meV_per_atom": 280, "magnetic_order": "none"}, "notes_on_the_results": {"notes": ["Among the atoms of Br, Vzz lies along 2 different directions.", "By Löwdin's projections, Br's p orbital along the axis of Vzz holds 1.19 electrons, and the two across it 1.94 each on average. These counts move charge from anions to cations, so they compare only between sites with like neighbours, and to about 0.03 electron. In our tests such counts followed large changes of a gradient, but not always those of about 10%.", "Where the asymmetry is near 1, Vzz's sign and axis say little."]}, "run_times": {"this_property": ["r²SCAN+rVV10 single point with electric field gradients (46 atoms, 80 k-points): 28 s on 16 vCPUs (AMD EPYC).", "r²SCAN+rVV10 single point (46 atoms, 80 k-points): 30 s on 16 vCPUs (Intel Xeon).", "Together these used 15 vCPU-minutes."]}}